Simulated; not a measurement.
{"formula": "RbOH·H2O", "space_group": "Cmc2_1", "property": "point defect", "of": {"defect": "Cl on O's site", "site": ["O", "4a", 0, 0.1592, 0.4905]}, "method": {"name": "HSE06 supercell at one k-point, with the atoms held where r²SCAN left them after a search in PBEsol, and corrected for its size", "program": "VASP 6.6.1, with our DFT code for the band gap and the permittivities, and pydefect 0.10.1 for the correction"}, "notes": ["Charges from +1 to −1 were calculated, in a supercell of 72 atoms whose images lie 10.3 Å apart. There, at one mean-value k-point, away from Γ, VASP relaxed twelve defect structures with PBEsol, and then, with r²SCAN, the best at each charge that the defect held. A relaxation stops, often at its first step in the second functional, once it is predicted to gain under 4 meV more in the first or 8 meV in the second, and that gain is counted. One that runs out of steps may have up to 50 meV left. The size correction (after Kumagai and Oba) uses a static permittivity of 5.1 to 8.0 by axis. Of two sites it is on the one that is lowest at a charge of +1, by 0.11 eV in PBEsol. Its other charges were started only there, and on another site its levels may differ.", "Only the nearest neighbours are listed, so longer bonds may be left out.", "The remaining notes are on the crystal's structure and ground state.", "The gap in r²SCAN is typically 20 to 30% too narrow, by our tests."], "caution": "Some of these results are doubtful; see the notes after them.", "structure": {"cell": {"a": 4.225, "b": 10.909, "c": 5.973}, "sites": [["Rb", "4a", 0, 0.1526, 0], ["O", "4a", 0, 0.1592, 0.4905], ["O", "4a", 0, 0.4666, 0.1015], ["H", "4a", 0, 0.4892, 0.2582], ["H", "8b", 0.1914, 0.1088, 0.5355]], "relaxed_in": "r²SCAN", "starting_structure": "a calculated one from the Materials Project"}, "values": {"host_band_gap_eV": 6.14, "stable_charges": [1, -1], "transition_levels": [{"charges": "+1/-1", "above_valence_band_eV": 4.24, "below_conduction_band_eV": 1.9}]}, "ground_state": {"method": "r²SCAN", "program": "our DFT code", "energy_above_hull_meV_per_atom": 0, "magnetic_order": "none"}, "notes_on_the_results": {"notes": ["VASP then ran HSE06 on three of the defect's structures and on the perfect cell, with the atoms held. Those are the states that were stable in r²SCAN or might become so, and the hybrid hasn't tested any other charge. The valence-band top is the perfect cell's highest level, moved by r²SCAN's step from its k-point to the true top, and the gap of 6.1 eV is HSE06's by our DFT code.", "As the Fermi level rises through the gap, the defect's charge goes from +1 to −1. (+1/−1) lies 4.24 eV above the valence-band top and 1.90 eV below the conduction-band bottom. It takes more than one electron at once (negative U), and there the charge 0 lies 1.67 eV higher.", "Counting from the valence-band top, the study from r²SCAN's energies, in the same gap, has (+1/−1) at 4.04 eV.", "At a charge of +1, it has 2 H at 2.07 Å, where O had 2 H at 1.01 Å, and 2 H atoms have moved 1.1 Å away from the defect's site. At a charge of −1, it has 3 H at 2.15 to 2.97 Å and 1 Rb at 3.07 Å, where O had 2 H at 1.01 Å and 1 Rb at 3.04 Å (of which 1 H is now 3.36 Å away), and one H atom has moved 3.3 Å off its site.", "At a charge of −1 at least one starting structure didn't settle, or rearranged the whole cell, and is left out.", "HSE06 often makes so wide a gap too narrow, by a few tenths of an eV or, in the widest, by over 2 eV, so levels may lie further from one edge or both than is given, and one just inside the true gap may be missed.", "Another form of this crystal is 1 meV per atom lower, so this one may be unstable to a distortion that this supercell can't hold."], "on_the_method": {"known_error": "Twenty donors' levels were 0.13 eV from measured ones on average, but the eight deeper than 0.1 eV were 0.3 off and the worst 1.2."}}, "run_times": {"this_property": ["Our DFT code, r²SCAN single point (12 atoms, 80 k-points): 7 s on 4 vCPUs (Intel Xeon).", "Our DFT code, HSE06 single point with band energies (12 atoms, 48 k-points, bands at 1 k-point): 20 s on 16 vCPUs (Intel Xeon).", "Our DFT code, r²SCAN single point with band energies (12 atoms, 144 k-points, bands at 4 k-points): 13 s on 4 vCPUs (Intel Xeon).", "Our DFT code, r²SCAN DFPT Γ-point phonons, permittivity and Born charges with their ground state (12 atoms, 80 k-points, further k-points of its own for the field's response): 17 s on 16 vCPUs (AMD EPYC).", "pydefect, finite-size charge corrections, 14 runs: 2 to 3 s each on 4 vCPUs, summing to 35 s.", "Its runs, timed or not, include those on the perfect crystal, and the semilocal search for the defect's structures."]}}